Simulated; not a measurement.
{"formula": "MgSiO3", "space_group": "R-3", "property": "the elastic constants, and the bulk, shear and Young's moduli", "method": {"name": "small strains, starting from the crystal as relaxed in LDA", "program": "our DFT code", "run_in": "LDA", "as_run": ["Our DFT code strained the relaxed crystal, in LDA."], "in_general": "The cell is strained slightly along each independent direction, its atoms are relaxed, and the elastic constants are read from the stresses, in the ground state's own method and magnetic order. The moduli are Hill's means for a dense polycrystal at 0 K. They say how a perfect crystal gives at first, and nothing of when it yields or breaks. Our DFT code, VASP or ABINIT gives the forces and stresses, and our own scripts fit the constants to them. Outside our DFT code they also relax the atoms, and they correct VASP's stress for its cutoff."}, "notes": ["Our DFT code strained the relaxed crystal, in LDA."], "values": {"bulk_modulus_in_GPa": 215, "shear_modulus_in_GPa": 134, "Young's_modulus_in_GPa": 332}, "structure": {"cell": {"a": 4.701, "c": 13.427}, "sites": [["Mg", "6c", 0, 0, 0.1405], ["Si", "6c", 0, 0, 0.3424], ["O", "18f", 0.0119, 0.3807, 0.926]], "relaxed_in": "LDA", "starting_structure": "a calculated one from the Materials Project"}, "notes_on_the_results": {"notes": ["Elastic constants in GPa (atoms relaxed under strains of about 1%, x along a and y in the plane of a and b): C₁₁ = 462, C₁₂ = 156, C₁₃ = 88.4, C₃₃ = 372, C₄₄ = 111, C₁₄ = 16.0, C₁₅ = 26.8.", "A polycrystal, by Hill's mean: bulk modulus 215 GPa, shear modulus 134 GPa, Young's modulus 332 GPa, Poisson's ratio 0.24."]}, "run_times": {"this_calculation": ["Our DFT code, LDA relaxation in a fixed cell for the elastic constants, 4 runs (10 atoms, 6×6×6 k-mesh, 5 steps): 5 to 13 s each on 16 vCPUs, summing to 29 s."]}}